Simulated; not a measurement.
{"formula": "Ag2CdSiTeSe3", "space_group": "Cm", "property": "point defect", "of": {"defect": "Ni on Cd's site"}, "method": {"name": "DD-RSH-CAM supercell at one k-point, with the atoms held where r²SCAN+rVV10 left them after a search in PBEsol, and corrected for its size", "program": "VASP 6.6.1, with our DFT code for the band gap and the permittivities, and pydefect 0.10.1 for the correction", "known_error": "Only four levels of V to Ni in semiconductors were checked, which were 0.5 eV from measured ones on average and up to 1.2."}, "notes": ["Charges from +2 to −2 were calculated, in a supercell of 48 atoms whose images lie 11.1 Å apart. There, at one mean-value k-point, away from Γ, VASP relaxed 24 defect structures with PBEsol, and then, with r²SCAN+rVV10, the best at each charge that the defect held. A relaxation stops, often at its first step in the second functional, once it is predicted to gain under 4 meV more in the first or 8 meV in the second, and that gain is counted. One that runs out of steps may have up to 50 meV left. The size correction (after Kumagai and Oba) uses a static permittivity of 9.7 to 11.2 by axis.", "Where Ni has a partly filled d or f shell, its levels are less sure, since its structures and spins come from semilocal functionals, and a hybrid too can misplace such a shell.", "An electron that might trap itself beside it wasn't sought. Only the nearest neighbours are listed, so longer bonds may be left out.", "The remaining notes are on the crystal's structure and ground state.", "r²SCAN+rVV10 puts Cu's and Ag's filled d levels too high, so such a compound's gap is typically 0.6 to 1.1 eV too narrow, and can close."], "caution": "Some of these results are doubtful; see the notes after them.", "structure": {"cell": {"a": 8.453, "b": 8.272, "c": 7.328, "beta": 124.04}, "sites": [["Ag", "4b", 0, 0.2284, 0], ["Cd", "2a", 0.4725, 0, 0.4823], ["Si", "2a", 0.965, 0, 0.4795], ["Te", "2a", 0.3234, 0, 0.7419], ["Se", "2a", 0.8543, 0, 0.7006], ["Se", "4b", 0.3675, 0.2787, 0.2518]], "relaxed_in": "r²SCAN+rVV10", "starting_structure": "a calculated one from the Open Quantum Materials Database"}, "values": {"host_band_gap_eV": 1.52, "stable_charges": [0], "transition_levels": []}, "ground_state": {"method": "r²SCAN+rVV10", "program": "our DFT code", "energy_above_hull_meV_per_atom": 62, "magnetic_order": "none"}, "notes_on_the_results": {"notes": ["VASP then ran DD-RSH-CAM on three of the defect's structures and on the perfect cell, with the atoms held. Those are the states that were stable in r²SCAN or might become so, with any other spin that lay lowest in PBEsol but that neither of the two could hold, and the hybrid hasn't tested any other charge. The valence-band top is the perfect cell's highest level, moved by r²SCAN's step from its k-point to the true top, and the gap of 1.5 eV is DD-RSH-CAM's by our DFT code. These values leave out spin–orbit coupling, which hardly changes the ground state's gap. DD-RSH-CAM's share of exact exchange falls from 100% at short range to 13% at long range, which is the inverse of the crystal's electronic permittivity, and is half way between at 0.4 Å.", "The defect is neutral at every Fermi level, with no level found in the gap. No positive state was found to be stable in the gap (though the crossing (+1/0) lies only 0.09 eV inside the valence band). No negative state was found to be stable in the gap (though the crossing (0/−1) lies only 0.40 eV inside the conduction band).", "Counting from the valence-band top, the study from r²SCAN+rVV10's energies, in HSE06's gap of 1.2 eV, has (0/−1) at 0.81 eV. That puts (0/−1) 0.40 eV below HSE06's conduction-band bottom.", "At a charge of 0, with two unpaired electrons and 96% of the atoms' spin on one Ni, it has 3 Se at 2.42 to 2.47 Å and 1 Te at 2.56 Å, where Cd had 3 Se at 2.69 Å and 1 Te at 2.81 Å.", "At a charge of +1, DD-RSH-CAM leaves a force of 0.9 eV/Å, net of any in the perfect cell, on an atom of a localised state that misses being stable by 0.09 eV, so that state might gain up to some tenths of an eV by relaxing."]}, "run_times": {"this_property": ["Our DFT code, r²SCAN DFPT permittivity and Born charges with their ground state (8 atoms, 180 k-points, further k-points of its own for the field's response): 2.5 min on 16 vCPUs (AMD EPYC).", "Our DFT code, RPA@r²SCAN dielectric matrix at one q-point with its ground state (8 atoms, 4 k-points, 886 empty bands, 150 eV screening cutoff): 34 s on 16 vCPUs (AMD EPYC).", "Our DFT code, DD-RSH-CAM single point (8 atoms, 75 k-points): 1.9 min on 16 vCPUs (AMD EPYC).", "Our DFT code, DD-RSH-CAM's screened stand-in single point with band energies (8 atoms, 75 k-points, bands at 1 k-point): 2.5 min on 16 vCPUs (AMD EPYC).", "Our DFT code, r²SCAN single point, 2 runs (8 atoms): 11 s (45 k-points) and 22 s (180 k-points) on 4 vCPUs (AMD EPYC).", "Our DFT code, r²SCAN single point with band energies (8 atoms, 120 k-points, bands at 195 k-points): 22 s on 16 vCPUs (AMD EPYC).", "Our DFT code, r²SCAN single point with band energies, 2 runs (8 atoms, 120 k-points, bands at 15 k-points): 28 to 32 s each on 4 vCPUs (Intel Xeon).", "Our DFT code, HSE06 single point with band energies (8 atoms, 75 k-points, bands at 1 k-point): 80 s on 16 vCPUs (AMD EPYC).", "Our DFT code, r²SCAN single point with band energies (8 atoms, 100 k-points, bands at 4 k-points): 17 s on 4 vCPUs (AMD EPYC).", "Our DFT code, r²SCAN DFPT Γ-point phonons, permittivity and Born charges with their ground state (8 atoms, 180 k-points, further k-points of its own for the field's response): 2.6 min on 16 vCPUs (AMD EPYC).", "pydefect, finite-size charge corrections, 25 runs: 2 to 3 s each on 4 vCPUs, summing to 59 s.", "Its runs, timed or not, include those on the perfect crystal, and the semilocal search for the defect's structures."]}}